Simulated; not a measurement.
{"formula": "BaAl2Sb2O7", "space_group": "R32", "property": "dielectric response", "method": {"name": "r²SCAN perturbation theory, at 0 K", "program": "dft", "known_error": "In our tests against measurements, in r²SCAN, electronic permittivities of main-group and closed-shell compounds were typically 4% too high (65 crystals), and static ones under 20 were 4% off (85, mostly measured at room temperature)."}, "notes": ["The indices and the reflectance, at normal incidence, hold well below the gap and above the vibrations, and the polarisability is by Clausius and Mossotti's relation. A single permittivity is a mean over directions, and the single index and the reflectance follow from the mean electronic permittivity. The principal indices are listed lowest first, and the birefringence is their spread.", "Tensors have x along a and y in the plane of a and b, and a Born tensor is that of the atom at its site's listed position, with a row for each direction of the field. An element's sites are numbered in the structure's order.", "The listed frequencies are harmonic, at Γ and transverse, with each degenerate set given once. Stability away from Γ wasn't calculated.", "The static permittivity is for a cell that keeps its shape, so it leaves out any part from a piezoelectric strain.", "The values leave out spin–orbit coupling.", "The remaining notes are on the crystal's structure and ground state.", "The gap in r²SCAN is typically 20 to 30% too narrow, by our tests."], "values": {"static_permittivity": 8.19, "electronic_permittivity": 3.26, "ionic_permittivity": 4.94, "refractive_index": 1.8, "principal_refractive_indices": [1.73, 1.84, 1.84], "birefringence": 0.11, "reflectance_below_the_gap": 0.082, "electronic_polarisability_Å3_per_formula_unit": 21.2, "static_permittivity_tensor": [[9.12, 0, 0], [0, 9.12, 0], [0, 0, 6.34]], "electronic_permittivity_tensor": [[3.39, 0, 0], [0, 3.39, 0], [0, 0, 2.99]], "born_charges_e": [{"site": "Ba", "mean": 2.78, "tensor": [[2.61, 0, 0], [0, 2.61, 0], [0, 0, 3.12]]}, {"site": "Al", "mean": 2.63, "tensor": [[2.89, -0.28, 0], [0.28, 2.89, 0], [0, 0, 2.1]]}, {"site": "Sb", "mean": 2.59, "tensor": [[2.83, -0.01, 0], [0.01, 2.83, 0], [0, 0, 2.12]]}, {"site": "O1", "mean": -1.95, "tensor": [[-1.82, 0, 0], [0, -1.82, 0], [0, 0, -2.21]]}, {"site": "O2", "mean": -1.88, "tensor": [[-2.19, -0.58, 0.32], [-0.71, -1.88, 0.65], [0.02, 0.41, -1.56]]}], "infrared_active_frequencies_cm-1": [50, 85, 110, 110, 196, 222, 229, 253, 356, 378, 546, 547, 557, 723, 724, 774, 995], "permittivity_that_each_adds": [0.28, 0.62, 1.45, 0.77, 0.0, 0.2, 0.02, 0.01, 0.2, 0.31, 0.05, 0.28, 0.17, 0.12, 0.41, 0.0, 0.04], "other_optical_frequencies_cm-1": [123, 211, 433, 678, 785], "highest_polar_longitudinal_frequency_cm-1": 1019}, "structure": {"cell": {"a": 5.461, "c": 24.014}, "sites": [["Ba", "3a", 0, 0, 0], ["Al", "6c", 0, 0, 0.4286], ["Sb", "6c", 0, 0, 0.2205], ["O", "3b", 0, 0, 0.5], ["O", "18f", -0.0001, 0.5899, 0.0691]], "relaxed_in": "r²SCAN", "starting_structure": "a calculated one from the Materials Project"}, "ground_state": {"method": "r²SCAN", "program": "dft", "energy_above_hull_meV_per_atom": 2, "magnetic_order": "none"}, "notes_on_the_results": {"notes": ["Of the 4.94 that the ions add to the mean permittivity, 1.45 comes from the vibration at 110 cm⁻¹ (kinetic energy 72% O and 11% Sb), 0.77 from that at 110 cm⁻¹ (66% Ba and 22% O) and 0.62 from that at 85 cm⁻¹ (65% Ba, 23% Sb and 12% O). The lowest vibration that adds 0.1 or more is at 50 cm⁻¹ (63% Sb and 28% O), and adds 0.28. The polar vibrations' mean frequency, weighted by what each adds and taken over inverse squares, is 112 cm⁻¹.", "The lowest optical vibration's kinetic energy is 63% Sb and 28% O, and the highest one's 80% O and 20% Al."]}, "run_times": {"this_property": ["r²SCAN DFPT Γ-point phonons, permittivity and Born charges with their ground state (12 atoms, 49 k-points, 49-point k-mesh for the density and further k-points of its own for the field's response): 14 s on 16 vCPUs (AMD EPYC)."]}}